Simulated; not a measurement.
{"formula": "Ba2MgCuZn2", "space_group": "Ibam", "property": "Bader charges", "method": {"name": "r²SCAN, with Bader's analysis of the density", "program": "our DFT code", "known_error": "In our tests on over 100 crystals, our DFT code's and VASP's mean charges of an element differed by 0.01 e in the median, and by about 0.3 e at most, in perchlorates, where our DFT code's match a calculation with all the electrons."}, "notes": ["A Bader charge is not an oxidation state: in a salt it's usually smaller, and in an alloy it also counts how the atoms share the space.", "Our own script averages the atoms' charges, and gives any maximum of the density on a bond between two like atoms of a non-metal or metalloid to those atoms.", "Electrons between the atoms, as in an electride, count as an atom's unless the density has a maximum there."], "caution": "The crystal's structure or ground state is in some doubt; see the notes after the results.", "structure": {"cell": {"a": 7.205, "b": 14.749, "c": 6.507}, "sites": [["Ba", "8j", 0.2226, 0.3369, 0], ["Mg", "4a", 0, 0, 0.25], ["Cu", "4b", 0.5, 0, 0.25], ["Zn", "8j", 0.2229, 0.5768, 0]], "relaxed_in": "r²SCAN", "starting_structure": "a calculated one from the Alexandria database"}, "values": {"mean_charges_e": {"Ba": 1.01, "Mg": 1.11, "Cu": -0.51, "Zn": -1.31}, "mean_basin_volumes_Å3": {"Ba": 34.8, "Mg": 12.0, "Cu": 19.5, "Zn": 35.9}}, "ground_state": {"method": "r²SCAN", "program": "our DFT code", "energy_above_hull_meV_per_atom": 85, "magnetic_order": "ferromagnetic"}, "notes_on_the_results": {"notes": ["The remaining notes are on the crystal's structure and ground state.", "DFT often gives a metal weak moments that the real one lacks, so this one's may not be real."]}, "run_times": {"this_property": ["Our DFT code, r²SCAN single point with Bader charges (12 atoms, 256 k-points, spin-polarised): 60 s on 16 vCPUs (AMD EPYC)."]}}